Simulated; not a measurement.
{"material": "amorphous Hf₅₈Ta₃₃Zr₉ oxide", "family": "optical oxide films and glasses", "design": {"base": "Hf", "second": "Ta", "second_percent": 33, "third": "Zr", "third_percent": 9, "fourth": null, "fourth_percent": 0}, "nominal_atomic_percent": {"Hf": 18.33, "O": 68.4, "Ta": 10.43, "Zr": 2.84}, "method": "One cell of this glass, which learned potentials quenched from the melt and DFT then relaxed. One cell's values scatter about the glass's. Springs kept the hot anions from pairing. So fast a quench leaves more disorder than a real glass has, and the composition may really crystallise or unmix. VASP then calculated the cells in r²SCAN+rVV10 at one k-point, without spin. A cell counts as relaxed if no force is over 0.15 eV/Å. A learned potential proposes how the ions follow a strain or a field, and directions in which it slides are pinned. That can leave one cell's modulus a fifth too high. The moduli are Voigt's averages, an upper bound. Neighbours are counted within 1.32 times the cation's usual distance to its three nearest anions, and their means are over the cations. The mean bond length averages each kind of bond's median. The formation energy is from the elements' crystals and molecules, whose runs had their own cutoff and k-meshes, with no correction. The electrons' responses are plain r²SCAN's. The spectrum is of independent electrons on a finer mesh, with the empty bands raised by HSE06's shift. Tauc's line is fitted where α is 30,000 to 200,000 per cm, and no gap is given where it ends well below the cells' lowest transitions. The index is at 633 nm, from ε∞ in a finite field, with that spectrum's dispersion.", "check_against_measurements": {"summary": "Against measurements on dense films and bulk glasses of oxides and oxynitrides, this method's mean error, and its root-mean-square error in a change, were: density 1% low and 5% (45 cases); Young's modulus 18% low and 21% (29 cases); index 1% high and 3% (34 cases); dielectric constant κ 3% low and 37% (76 cases); Tauc gap 13% low and 23% (31 cases, and 1 with no value). Over amorphous materials of all sorts, they were 1% high and 2% for 50 bond lengths, and 1% high and 13% for 53 coordination numbers. No formation energy or thermal conductivity was compared.", "properties": {"density": {"bar": "met", "least_change_taken_as_resolved": "12%"}, "Young's modulus": {"bar": "missed, with an error in a change of 21% (23% among films), against a bar of 11% and 64% for predicting no change", "least_change_taken_as_resolved": "26%"}, "refractive index": {"bar": "missed, with an error in a change of 4.1% among films, against a bar of 3.5% and 19% for predicting no change", "least_change_taken_as_resolved": "7%"}, "dielectric constant κ": {"bar": "missed, with an error in a change of 37% (45% among films), against a bar of 15% and 90% for predicting no change", "least_change_taken_as_resolved": "57%"}, "Tauc gap": {"bar": "missed, with an error in a change of 23%, against a bar of 9% and 39% for predicting no change", "least_change_taken_as_resolved": "26%"}, "mean bond length": {"bar": "missed, with an error in a change of 2.7% among films, against a bar of 2% and 22% for predicting no change", "least_change_taken_as_resolved": "4%"}, "mean coordination number": {"bar": "missed, with an error in a change of 13% (15% among films), against a bar of 10% and 69% for predicting no change", "least_change_taken_as_resolved": "17%"}}}, "atoms_in_the_cell": {"Hf": 18, "O": 67, "Ta": 10, "Zr": 3}, "density_g_per_cm3": 8.267, "youngs_modulus_gpa": 122.001, "mean_coordination": 6.129, "mean_bond_length_angstrom": 2.055, "formation_energy_ev_per_atom": -3.476, "static_dielectric_constant": 18.137, "refractive_index": 2.084, "tauc_gap_ev": 4.965, "bulk_modulus_gpa": 105.342, "shear_modulus_gpa": 46.673, "electronic_dielectric_constant": 4.199, "hse06_gap_between_levels_at_gamma_ev": 5.03, "failures": [], "structure_from_the_learned_potential": {"cubic_cell_side_angstrom": 10.894, "positions_angstrom": {"Hf": [[5.994, 4.275, 3.145], [10.493, 0.962, 5.845], [5.382, 7.174, 4.418], [8.074, 8.301, 10.089], [0.64, 4.461, 6.695], [0.575, 1.62, 1.495], [5.828, 9.548, 7.511], [8.264, 9.674, 4.718], [8.0, 7.491, 2.35], [2.708, 10.382, 7.526], [4.567, 4.226, 6.634], [5.988, 2.129, 8.544], [6.979, 5.121, 10.364], [2.269, 1.645, 4.613], [9.93, 2.956, 9.152], [0.288, 9.787, 3.113], [7.622, 6.905, 7.089], [2.44, 2.408, 9.399]], "O": [[5.143, 6.086, 10.549], [6.422, 4.016, 8.841], [7.613, 6.774, 0.516], [6.369, 10.525, 5.458], [10.484, 9.8, 5.156], [3.469, 7.299, 5.399], [2.299, 0.494, 9.105], [2.672, 6.916, 9.219], [0.238, 1.961, 10.438], [2.169, 9.37, 3.797], [9.452, 8.627, 3.199], [2.348, 5.649, 3.101], [10.104, 7.661, 10.588], [8.145, 0.051, 3.202], [0.646, 6.524, 7.286], [6.024, 2.543, 6.507], [1.644, 0.365, 6.135], [0.377, 0.879, 3.76], [4.012, 8.716, 8.091], [7.878, 6.459, 8.978], [7.848, 8.927, 8.022], [4.321, 3.912, 1.984], [5.962, 2.225, 3.617], [10.345, 10.624, 1.425], [8.796, 10.287, 10.132], [10.328, 9.424, 7.867], [4.745, 1.877, 10.148], [6.723, 0.21, 8.364], [8.199, 1.91, 8.924], [6.847, 3.901, 1.204], [5.048, 5.126, 4.746], [0.708, 7.426, 4.79], [4.585, 6.071, 7.562], [9.058, 2.262, 5.272], [4.485, 0.227, 7.013], [0.893, 2.72, 5.729], [0.277, 3.733, 1.862], [7.695, 9.146, 1.16], [4.138, 7.971, 3.064], [7.347, 5.201, 6.112], [1.89, 0.015, 1.744], [1.095, 7.987, 2.045], [3.879, 0.395, 4.215], [6.953, 8.389, 3.894], [6.445, 6.226, 2.902], [1.86, 8.623, 6.92], [5.994, 8.582, 9.579], [10.322, 4.951, 5.065], [9.042, 7.702, 5.964], [3.903, 3.045, 8.127], [10.313, 1.211, 7.889], [1.531, 5.543, 0.523], [2.492, 2.858, 0.422], [3.692, 8.666, 0.448], [1.01, 3.582, 8.523], [8.662, 10.885, 6.363], [3.806, 2.678, 5.382], [2.603, 5.036, 6.536], [9.675, 6.07, 2.026], [8.076, 4.158, 3.564], [7.109, 1.212, 0.618], [2.139, 2.625, 2.892], [4.856, 0.263, 1.744], [6.082, 7.884, 6.283], [9.583, 4.043, 7.36], [9.022, 4.218, 10.568], [9.359, 1.945, 1.678]], "Ta": [[5.336, 1.229, 5.122], [0.181, 6.764, 0.962], [10.843, 8.256, 6.542], [4.344, 7.649, 9.968], [8.426, 0.095, 1.337], [8.751, 0.038, 8.308], [8.775, 4.073, 5.439], [2.338, 4.2, 1.825], [2.289, 7.413, 3.874], [2.815, 6.857, 7.345]], "Zr": [[3.506, 9.851, 2.147], [9.129, 3.894, 1.728], [5.351, 2.003, 1.102]]}}, "structure_relaxed_by_dft": {"cubic_cell_side_angstrom": 10.855, "positions_angstrom": {"Hf": [[5.955, 4.262, 3.157], [10.468, 0.97, 5.81], [5.361, 7.139, 4.427], [8.05, 8.258, 10.06], [0.653, 4.455, 6.654], [0.579, 1.606, 1.502], [5.806, 9.512, 7.499], [8.217, 9.641, 4.701], [7.953, 7.45, 2.34], [2.705, 10.351, 7.518], [4.619, 4.235, 6.678], [5.968, 2.088, 8.507], [6.944, 5.085, 10.302], [2.289, 1.635, 4.6], [9.91, 2.964, 9.116], [0.272, 9.742, 3.09], [7.593, 6.89, 7.08], [2.427, 2.39, 9.362]], "O": [[5.098, 6.019, 10.529], [6.324, 4.028, 8.741], [7.547, 6.733, 0.51], [6.355, 10.478, 5.465], [10.442, 9.764, 5.136], [3.451, 7.276, 5.401], [2.288, 0.469, 9.106], [2.616, 6.917, 9.206], [0.259, 1.971, 10.397], [2.15, 9.352, 3.782], [9.415, 8.577, 3.186], [2.343, 5.635, 3.085], [10.061, 7.636, 10.522], [8.107, 0.037, 3.177], [0.634, 6.504, 7.251], [6.052, 2.531, 6.478], [1.648, 0.375, 6.118], [0.372, 0.871, 3.74], [3.983, 8.701, 8.072], [7.878, 6.412, 8.955], [7.838, 8.884, 7.993], [4.307, 3.885, 1.994], [5.963, 2.201, 3.589], [10.317, 10.583, 1.407], [8.77, 10.257, 10.113], [10.293, 9.422, 7.846], [4.713, 1.869, 10.095], [6.719, 0.188, 8.378], [8.166, 1.932, 8.862], [6.816, 3.881, 1.198], [5.008, 5.097, 4.759], [0.7, 7.406, 4.777], [4.576, 6.081, 7.606], [9.034, 2.26, 5.222], [4.489, 0.258, 7.03], [0.901, 2.72, 5.684], [0.27, 3.723, 1.863], [7.663, 9.103, 1.153], [4.128, 7.956, 3.079], [7.282, 5.198, 6.084], [1.897, 0.02, 1.724], [1.09, 7.95, 2.036], [3.88, 0.364, 4.201], [6.917, 8.355, 3.883], [6.398, 6.199, 2.899], [1.845, 8.606, 6.895], [5.975, 8.513, 9.515], [10.284, 4.943, 5.03], [9.008, 7.664, 5.938], [3.871, 2.996, 8.066], [10.289, 1.239, 7.854], [1.526, 5.499, 0.499], [2.51, 2.867, 0.408], [3.709, 8.618, 0.465], [1.003, 3.584, 8.481], [8.635, 0.006, 6.34], [3.826, 2.65, 5.38], [2.621, 5.014, 6.541], [9.633, 6.051, 1.997], [8.035, 4.156, 3.557], [7.084, 1.221, 0.575], [2.13, 2.586, 2.867], [4.862, 0.281, 1.743], [6.048, 7.859, 6.275], [9.544, 4.043, 7.327], [8.974, 4.204, 10.524], [9.324, 1.929, 1.667]], "Ta": [[5.334, 1.234, 5.103], [0.184, 6.735, 0.931], [10.8, 8.243, 6.506], [4.319, 7.591, 9.931], [8.398, 0.099, 1.299], [8.74, 0.044, 8.277], [8.737, 4.065, 5.433], [2.32, 4.177, 1.812], [2.283, 7.396, 3.855], [2.784, 6.837, 7.326]], "Zr": [[3.514, 9.833, 2.158], [9.076, 3.882, 1.728], [5.33, 2.025, 1.088]]}}, "run_times": ["melt and quench on the learned potential PET-MAD-S 1.6 (with VASP's single points, to correct its pressure), 6 runs (98 to 102 atoms): 7,319 to 11,178 s each on 4 vCPUs (AMD EPYC).", "r²SCAN+rVV10 relaxation in VASP, 6 runs (98 to 102 atoms): 327 to 1,118 s each on 16 vCPUs (AMD EPYC, Intel Xeon).", "r²SCAN response to a field in VASP, 4 runs (98 atoms): 1,099 to 2,452 s each on 16 vCPUs (AMD EPYC, Intel Xeon).", "r²SCAN+rVV10 force constants in VASP, 4 runs (98 atoms): 456 to 979 s each on 16 vCPUs (AMD EPYC, Intel Xeon).", "r²SCAN+rVV10 elastic constants in VASP, 6 runs (98 to 102 atoms): 777 to 2,250 s each on 16 vCPUs (AMD EPYC, Intel Xeon).", "HSE06 levels in VASP, 4 runs (98 atoms): 357 to 445 s each on 16 vCPUs (AMD EPYC).", "r²SCAN optical spectrum in VASP, 4 runs (98 atoms): 498 to 1,123 s each on 16 vCPUs (AMD EPYC, Intel Xeon)."]}